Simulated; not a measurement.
{"formula": "Ba2MgSi2O7", "space_group": "C2/c", "property": "point defect", "of": {"defect": "O vacancy", "site": ["O", "8f", 0.1983, 0.1567, 0.7673]}, "method": {"name": "HSE06 supercell at one k-point, with the atoms held where r²SCAN left them after a search in PBEsol, and corrected for its size", "program": "VASP 6.6.1, with our DFT code for the band gap and the permittivities, and pydefect 0.10.1 for the correction", "known_error": "Seven anion vacancies' levels were 0.5 eV from measured ones on average."}, "notes": ["VASP then ran HSE06 on six of the defect's structures and on the perfect cell, with the atoms held. Those are the states that were stable in r²SCAN or might become so, and the hybrid hasn't tested any other charge. The valence-band top is the perfect cell's highest level, moved by r²SCAN's step from its k-point to the true top, and the gap of 6.3 eV is HSE06's by our DFT code.", "The remaining notes are on the crystal's structure and ground state.", "The gap in r²SCAN is typically 20 to 30% too narrow, by our tests."], "caution": "Some of these results are doubtful; see the notes after them.", "values": {"host_band_gap_eV": 6.25, "stable_charges": [2, 0], "transition_levels": [{"charges": "+2/0", "above_valence_band_eV": 3.26, "below_conduction_band_eV": 2.99}]}, "structure": {"cell": {"a": 8.429, "b": 10.739, "c": 8.463, "beta": 110.77}, "sites": [["Ba", "8f", 0.2264, 0.0437, 0.4742], ["Mg", "4e", 0, 0.7417, 0.25], ["Si", "8f", 0.1145, 0.2835, 0.1367], ["O", "4e", 0, 0.3343, 0.25], ["O", "8f", 0.0291, 0.3523, 0.9551], ["O", "8f", 0.1105, 0.1337, 0.132], ["O", "8f", 0.1983, 0.1567, 0.7673]], "relaxed_in": "r²SCAN", "starting_structure": "a calculated one from the Materials Project"}, "ground_state": {"method": "r²SCAN", "program": "our DFT code", "energy_above_hull_meV_per_atom": 0, "magnetic_order": "none"}, "notes_on_the_results": {"notes": ["Charges from +2 to −2 were calculated, in a supercell of 72 atoms whose images lie 9.6 Å apart. There, at one mean-value k-point, away from Γ, VASP relaxed about 28 defect structures with PBEsol, and then, with r²SCAN, the best at each charge that the defect held. A relaxation stops, often at its first step in the second functional, once it is predicted to gain under 4 meV more in the first or 8 meV in the second, and that gain is counted. One that runs out of steps may have up to 50 meV left. The size correction (after Kumagai and Oba) uses a static permittivity of 7.3 to 9.7 by axis. Of three sites it is on the one that is lowest at a charge of +2, by 0.03 and 0.75 eV in PBEsol. Its other charges were started only there, and on another site its levels may differ. Of the four sites that O has, only three were calculated.", "As the Fermi level rises through the gap, the defect's charge goes from +2 to 0. (+2/0) lies 3.26 eV above the valence-band top and 2.99 eV below the conduction-band bottom. It takes more than one electron at once (negative U), and there the charge +1 lies 0.17 eV higher. No negative state was found to be stable in the gap (though the crossing (0/−1) lies only 0.30 eV inside the conduction band).", "Counting from the valence-band top, the study from r²SCAN's energies, in the same gap, has (+2/0) at 3.18 eV.", "At a charge of +2, one O atom nearby moves 2.5 Å, into the empty site (so that the vacancy is then on that atom's site), and then has 1 Si at 1.58 Å and 1 Mg at 1.97 Å, while one other O atom moves 1.8 Å towards the site. At a charge of 0, one O atom nearby moves 3.1 Å, to lie between two empty sites, and then has 1 Si at 1.61 Å, while one other O atom moves 2.7 Å towards the site.", "Where this defect's charge is +2 or +1, an atom has left its site, or a carrier lies some way off, so the defect has no clear centre. The size correction's point charge is then put at whichever of several places, among the defect's parts, makes the correction largest. One point charge describes so extended a defect only roughly, so those energies and their levels are less sure.", "At a charge of +2 the vacancy has moved from the site that is named to a neighbouring one, which may be of another kind. Only the nearest neighbours are listed, so longer bonds may be left out.", "HSE06 often makes so wide a gap too narrow, by a few tenths of an eV or, in the widest, by over 2 eV, so levels may lie further from one edge or both than is given, and one just inside the true gap may be missed.", "At +2 the search also started with the cation that has lost its O bonded to another anion nearby. The sites were compared without such starts, which only the reported one had. Where that left a charge with several likely forms, r²SCAN relaxed each, and chose among them. At +1 and 0 the hybrid was also run on a form or spin that lay a little higher, and took the lower by its own energies. A lower form that none of the starts leads to isn't ruled out.", "Another form of this crystal is 1 meV per atom lower, so this one may be unstable to a distortion that this supercell can't hold."]}, "run_times": {"this_property": ["Our DFT code, r²SCAN single point (24 atoms, 30 k-points): 12 s on 4 vCPUs (AMD EPYC).", "Our DFT code, HSE06 single point with band energies (24 atoms, 18 k-points, bands at 1 k-point): 72 s on 16 vCPUs (AMD EPYC).", "Our DFT code, r²SCAN single point with band energies (24 atoms, 63 k-points, bands at 4 k-points): 9 s on 16 vCPUs (AMD EPYC).", "Our DFT code, r²SCAN DFPT Γ-point phonons, permittivity and Born charges with their ground state (24 atoms, 30 k-points, further k-points of its own for the field's response): 49 s on 16 vCPUs (AMD EPYC).", "pydefect, finite-size charge corrections, 34 runs: 2 to 5 s each on 4 vCPUs, summing to 1.7 min.", "Its runs, timed or not, include those on the perfect crystal, and the semilocal search for the defect's structures."]}}